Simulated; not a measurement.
{"formula": "Ag2CdGeTeSe3", "space_group": "Cm", "property": "point defect", "of": {"defect": "Al on Ge's site"}, "method": {"name": "HSE06 supercell at one k-point, with the atoms held where r²SCAN+rVV10 left them after a search in PBEsol, and corrected for its size", "program": "VASP 6.6.1, with our DFT code for the band gap and the permittivities, and pydefect 0.10.1 for the correction", "known_error": "Only two deep acceptors' levels were checked, which were 0.06 and 0.13 eV deeper than measured."}, "notes": ["Charges from +1 to −1 were calculated, in a supercell of 48 atoms whose images lie 11.2 Å apart. There, at one mean-value k-point, away from Γ, VASP relaxed eight defect structures with PBEsol, and then, with r²SCAN+rVV10, the best at each charge that the defect held. A relaxation stops, often at its first step in the second functional, once it is predicted to gain under 4 meV more in the first or 8 meV in the second, and that gain is counted. One that runs out of steps may have up to 50 meV left. The size correction (after Kumagai and Oba) uses a static permittivity of 10.6 to 11.8 by axis, from our DFT code's perturbation theory with r²SCAN. That functional gives this crystal a direct gap of only 0.20 eV, so the permittivity is a rough one, from a coarse k-mesh that avoids the points of high symmetry.", "Only the nearest neighbours are listed, so longer bonds may be left out.", "The remaining notes are on the crystal's structure and ground state.", "r²SCAN+rVV10 puts Cu's and Ag's filled d levels too high, so such a compound's gap is typically 0.6 to 1.1 eV too narrow, and can close."], "caution": "Some of these results are doubtful; see the notes after them.", "values": {"host_band_gap_eV": 0.7, "stable_charges": [0, -1], "transition_levels": [{"charges": "0/-1", "above_valence_band_eV": null, "below_conduction_band_eV": null}]}, "structure": {"cell": {"a": 8.529, "b": 8.358, "c": 7.38, "beta": 124.12}, "sites": [["Ag", "4b", 0, 0.2287, 0], ["Cd", "2a", 0.4705, 0, 0.4801], ["Ge", "2a", 0.9653, 0, 0.4816], ["Te", "2a", 0.3313, 0, 0.7476], ["Se", "2a", 0.8499, 0, 0.7087], ["Se", "4b", 0.3644, 0.2721, 0.2451]], "relaxed_in": "r²SCAN+rVV10", "starting_structure": "a calculated one from the Open Quantum Materials Database"}, "ground_state": {"method": "r²SCAN+rVV10", "program": "our DFT code", "energy_above_hull_meV_per_atom": 40, "magnetic_order": "none"}, "notes_on_the_results": {"notes": ["VASP then ran HSE06 on two of the defect's structures and on the perfect cell, with the atoms held. Those are the states that were stable in r²SCAN or might become so, and the hybrid hasn't tested any other charge. The valence-band top is the perfect cell's highest level, moved by r²SCAN's step from its k-point to the true top, and the gap of 0.7 eV is HSE06's by our DFT code. These values leave out spin–orbit coupling, which narrows the ground state's gap by 0.05 eV.", "A carrier that is widely spread in r²SCAN isn't shown to be localised in the hybrid. In so small a cell its exchange with itself and the size correction then make its level too deep, so that isn't settled. In our tests such acceptors came out 0.15 to 0.35 eV deeper than measured.", "As the Fermi level rises through the gap, the defect's charge goes from 0 to −1. (0/−1) isn't settled, and came out 0.12 eV above the valence-band top and 0.57 eV below the conduction-band bottom. No positive state was found to be stable in the gap.", "Counting from the valence-band top, the study from r²SCAN+rVV10's energies, in the same gap, has (0/−1) at 0.01 eV.", "At a charge of −1, it has 3 Se at 2.37 Å and 1 Te at 2.61 Å, where Ge had 3 Se at 2.39 Å and 1 Te at 2.59 Å. At a charge of 0, with one unpaired electron and 49% of the atoms' spin on two Te and two Se, it has 3 Se at 2.38 Å and 1 Te at 2.63 Å, where Ge had 3 Se at 2.39 Å and 1 Te at 2.59 Å."]}, "run_times": {"this_property": ["Our DFT code, r²SCAN single point, 2 runs (8 atoms): 15 s (45 k-points) and 33 s (180 k-points) on 4 vCPUs (Intel Xeon).", "Our DFT code, r²SCAN single point with band energies (8 atoms, 96 k-points, bands at 194 k-points): 19 s on 16 vCPUs (AMD EPYC).", "Our DFT code, r²SCAN single point with band energies, 3 runs (8 atoms): from 17 s (96 k-points, bands at 5 k-points) to 20 s (100 k-points, bands at 4 k-points) on 4 vCPUs, summing to 56 s.", "Our DFT code, HSE06 single point with band energies, 2 runs (8 atoms, 75 k-points): 2.3 min (bands at 1 k-point) and 3.0 min (bands at 5 k-points) on 16 vCPUs (AMD EPYC).", "Our DFT code, HSE06 single point (8 atoms, 75 k-points): 2.0 min on 16 vCPUs (AMD EPYC).", "Our DFT code, r²SCAN DFPT permittivity and Born charges with their ground state (8 atoms, 36 k-points): 2.0 min on 16 vCPUs (AMD EPYC).", "Our DFT code, r²SCAN DFPT Γ-point phonons with their ground state (8 atoms, 36 k-points): 11 min on 16 vCPUs (AMD EPYC).", "pydefect, finite-size charge corrections, 14 runs: 2 to 3 s each on 4 vCPUs (AMD EPYC), summing to 35 s.", "Its runs, timed or not, include those on the perfect crystal, and the semilocal search for the defect's structures."]}}